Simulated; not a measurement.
{"material": "amorphous Ge₀.₉Hf₀.₁O₂ on GaN", "family": "amorphous insulators on GaN and silicon carbide", "design": {"channel": "GaN", "host": "Ge", "guest": "Hf", "share": 0.1, "nitrogen": 0}, "what": "one cell of amorphous Ge₀.₉Hf₀.₁O₂", "formula": "Hf4Ge34O76", "method": "Quenched from the melt with the learned potential PET-MAD, which also gave the vibrations, and relaxed with its cell in r²SCAN (our DFT code). The gap with vibrations is from one snapshot, so its difference from the gap at rest is noisy. A gap is at Γ. It passes over one filled level for every 20 anions, and up to as many empty ones that are spread over fewer than ten atoms. The optical permittivity is from r²SCAN in VASP.", "check_against_measurements": {"summary": "Barriers for holes were compared with 18 photoemission values from three groups, mostly of simple oxides on GaN. A change of insulator within one group's values was 0.63 eV off, against 1.03 eV for predicting no change, but among the metal oxides alone it was hardly better than predicting no change. Barriers for electrons failed the same check (1.6 eV off, no better than no change), and oxynitrides, the interface's own dipole and the other properties are unchecked.", "properties": {"barrier for holes": {"bar": "missed, with an error in a change of 0.63 eV, where 0.5 was allowed and predicting no change gives 1.03", "least_change_taken_as_resolved": "0.65 eV"}}, "failed": {"barrier for electrons": "an error in a change of 1.63 eV, against a bar of 0.50 and 1.60 for predicting no change"}}, "known_limit": "Against 12 measured cases on GaN and SiC, ten of this method's conduction edges were within about 0.8 eV, as often high as low. MgO's was about 3 eV too low, and that of an oxide of Al and Ti 1.5 eV too high. So a change in the barrier for electrons between insulators was no better than predicting none.", "caveats": ["By our own rule, a cell is partly crystallised if its cations' strongest Bragg peak is over half a perfect crystal's. Glassy ones have 0.15 to 0.4 of it, and some lie between.", "The hybrid's gaps of these glasses can miss those of real films by about 2 eV either way. Silica's is 9.9 eV against a measured 8.9 (Afanas'ev and Stesmans, 2000), and MgO's barriers on GaN are 2.3 eV for holes and 0.1 for electrons, against a measured 1.2 and 2.8 (Supardan and colleagues, 2019)."], "quench_ps": 14.7, "partly_crystallised": false, "density_g_cm3": 4.142, "optical_permittivity_zz": 2.773, "gap_ev": {"r2scan": 3.319, "hse06": 4.481, "dielectric_dependent_pbe0": 6.395, "dielectric_dependent_pbe0_with_vibrations": 6.15}, "cations": {"Ge": {"anions_around": 4.088, "median_bond_angstrom": 1.756}, "Hf": {"anions_around": 6.5, "median_bond_angstrom": 2.18}}, "largest_force_left_ev_angstrom": 0.032, "structure_from_learned_potential": {"lattice_angstrom": [[12.132, 0.0, 0.0], [0.0, 12.132, 0.0], [0.0, 0.0, 12.132]], "sites_fractional": [["O", 0.931, 0.3963, 0.6418], ["O", 0.7253, 0.3211, 0.8288], ["O", 0.7665, 0.0271, 0.8968], ["Ge", 0.8219, 0.8911, 0.8895], ["Ge", 0.6469, 0.368, 0.9438], ["O", 0.0711, 0.6213, 0.5434], ["O", 0.9309, 0.5896, 0.7813], ["Ge", 0.1222, 0.733, 0.6214], ["Ge", 0.0716, 0.375, 0.6345], ["O", 0.3031, 0.491, 0.0699], ["Ge", 0.9955, 0.4661, 0.9944], ["O", 0.0895, 0.9999, 0.4078], ["O", 0.868, 0.3, 0.2851], ["Ge", 0.9709, 0.618, 0.4369], ["Ge", 0.2137, 0.1673, 0.6902], ["Ge", 0.7676, 0.5147, 0.1155], ["Hf", 0.8357, 0.4522, 0.7636], ["O", 0.7306, 0.5321, 0.6647], ["Ge", 0.071, 0.5744, 0.7938], ["O", 0.3513, 0.3895, 0.4421], ["O", 0.6047, 0.6071, 0.4853], ["O", 0.9757, 0.8881, 0.8545], ["Ge", 0.1607, 0.6812, 0.2904], ["Ge", 0.183, 0.4493, 0.1524], ["O", 0.1114, 0.1189, 0.2153], ["O", 0.6039, 0.8799, 0.0915], ["O", 0.1446, 0.5917, 0.1602], ["Ge", 0.7339, 0.5554, 0.5258], ["O", 0.5522, 0.0975, 0.1682], ["Ge", 0.8721, 0.0935, 0.5814], ["O", 0.3259, 0.9545, 0.4464], ["O", 0.9699, 0.4813, 0.3865], ["O", 0.4813, 0.198, 0.4992], ["O", 0.6807, 0.6247, 0.08], ["O", 0.3376, 0.5902, 0.8861], ["Hf", 0.6977, 0.1469, 0.8091], ["Ge", 0.8419, 0.4263, 0.3475], ["O", 0.1974, 0.7949, 0.372], ["O", 0.2264, 0.5764, 0.3716], ["O", 0.4493, 0.607, 0.6707], ["O", 0.1908, 0.2077, 0.0247], ["O", 0.9414, 0.3937, 0.8881], ["O", 0.9715, 0.0358, 0.6654], ["Ge", 0.0339, 0.0113, 0.2744], ["O", 0.2737, 0.9955, 0.1052], ["O", 0.3704, 0.795, 0.0175], ["O", 0.8991, 0.0623, 0.2793], ["O", 0.6036, 0.0174, 0.5462], ["O", 0.4712, 0.0148, 0.9697], ["O", 0.558, 0.8018, 0.6136], ["Hf", 0.5324, 0.8642, 0.9463], ["Ge", 0.6887, 0.0215, 0.4315], ["O", 0.7741, 0.5151, 0.2568], ["O", 0.417, 0.0041, 0.6522], ["O", 0.4075, 0.8094, 0.794], ["O", 0.432, 0.8957, 0.2372], ["O", 0.556, 0.1653, 0.7306], ["O", 0.7193, 0.521, 0.8869], ["O", 0.8743, 0.8638, 0.0286], ["Ge", 0.3502, 0.2565, 0.4961], ["Ge", 0.5627, 0.9554, 0.2059], ["O", 0.0761, 0.3865, 0.0833], ["Ge", 0.3049, 0.8131, 0.4623], ["O", 0.7111, 0.388, 0.0714], ["O", 0.0161, 0.8267, 0.6105], ["O", 0.5377, 0.6792, 0.8997], ["O", 0.7067, 0.7886, 0.9141], ["O", 0.5852, 0.9358, 0.8039], ["O", 0.8374, 0.6492, 0.4808], ["O", 0.2948, 0.3577, 0.8749], ["O", 0.0179, 0.6898, 0.3207], ["O", 0.2656, 0.1299, 0.8205], ["Ge", 0.5064, 0.6818, 0.5543], ["Ge", 0.2135, 0.0446, 0.4663], ["Ge", 0.5114, 0.1087, 0.6082], ["Ge", 0.8541, 0.1759, 0.3559], ["O", 0.9007, 0.5454, 0.0668], ["O", 0.9228, 0.1889, 0.4837], ["Ge", 0.3319, 0.8698, 0.1388], ["Ge", 0.5149, 0.1342, 0.0331], ["O", 0.1028, 0.5604, 0.9396], ["Ge", 0.4944, 0.8944, 0.7028], ["O", 0.1385, 0.4698, 0.7219], ["Ge", 0.2196, 0.4366, 0.4028], ["O", 0.2537, 0.7831, 0.5945], ["O", 0.7523, 0.4273, 0.4596], ["O", 0.1927, 0.0511, 0.6093], ["Ge", 0.159, 0.0829, 0.0858], ["O", 0.2033, 0.375, 0.2706], ["O", 0.2521, 0.75, 0.178], ["Ge", 0.0149, 0.8896, 0.0363], ["O", 0.416, 0.7227, 0.4496], ["O", 0.1441, 0.6933, 0.7594], ["O", 0.0436, 0.8971, 0.1862], ["O", 0.4069, 0.2288, 0.0166], ["O", 0.7804, 0.1549, 0.6722], ["O", 0.8095, 0.8699, 0.7385], ["O", 0.6173, 0.2139, 0.9624], ["Ge", 0.4311, 0.6659, 0.7996], ["O", 0.1351, 0.378, 0.5034], ["O", 0.3181, 0.2529, 0.637], ["O", 0.1141, 0.7853, 0.0038], ["Ge", 0.948, 0.9013, 0.7121], ["Ge", 0.2932, 0.2216, 0.9268], ["Ge", 0.3732, 0.4541, 0.9445], ["O", 0.259, 0.1739, 0.4193], ["O", 0.515, 0.4375, 0.9381], ["O", 0.0641, 0.021, 0.999], ["Hf", 0.2237, 0.6771, 0.0235], ["O", 0.6393, 0.9364, 0.326], ["O", 0.8151, 0.9881, 0.4953], ["O", 0.0931, 0.2446, 0.693], ["O", 0.7124, 0.1539, 0.377], ["Ge", 0.6779, 0.6485, 0.9378]]}, "structure_after_r2scan": {"lattice_angstrom": [[12.176, -0.142, 0.04], [-0.142, 11.912, 0.055], [0.04, 0.055, 12.162]], "sites_fractional": [["O", 0.9323, 0.3905, 0.6436], ["O", 0.7222, 0.3171, 0.8264], ["O", 0.7716, 0.0262, 0.8999], ["Ge", 0.8291, 0.8921, 0.8868], ["Ge", 0.6456, 0.3674, 0.94], ["O", 0.0724, 0.6201, 0.5443], ["O", 0.9317, 0.5886, 0.7827], ["Ge", 0.1259, 0.734, 0.6212], ["Ge", 0.0726, 0.3732, 0.6362], ["O", 0.2993, 0.4895, 0.0681], ["Ge", 0.9926, 0.4601, 0.995], ["O", 0.0839, 0.9939, 0.4141], ["O", 0.8665, 0.3013, 0.2812], ["Ge", 0.9736, 0.6201, 0.4379], ["Ge", 0.216, 0.1636, 0.6928], ["Ge", 0.766, 0.5129, 0.1144], ["Hf", 0.8359, 0.4469, 0.7627], ["O", 0.7334, 0.5295, 0.6643], ["Ge", 0.071, 0.5741, 0.7948], ["O", 0.3483, 0.3959, 0.4427], ["O", 0.6088, 0.6115, 0.4879], ["O", 0.9807, 0.8964, 0.8489], ["Ge", 0.1636, 0.6844, 0.2886], ["Ge", 0.1789, 0.4451, 0.1522], ["O", 0.1172, 0.1137, 0.2229], ["O", 0.6032, 0.8784, 0.0925], ["O", 0.1421, 0.5891, 0.1605], ["Ge", 0.7356, 0.5556, 0.5263], ["O", 0.5516, 0.0977, 0.1705], ["Ge", 0.8655, 0.0926, 0.5804], ["O", 0.3255, 0.965, 0.4467], ["O", 0.9691, 0.4826, 0.3848], ["O", 0.4761, 0.2008, 0.4872], ["O", 0.684, 0.6261, 0.0777], ["O", 0.337, 0.5916, 0.8846], ["Hf", 0.6871, 0.1348, 0.8081], ["Ge", 0.8403, 0.4274, 0.3463], ["O", 0.2085, 0.7995, 0.3677], ["O", 0.2279, 0.5797, 0.3707], ["O", 0.4504, 0.6107, 0.6711], ["O", 0.1873, 0.2092, 0.0254], ["O", 0.9377, 0.388, 0.8886], ["O", 0.9717, 0.0393, 0.6555], ["Ge", 0.0326, 0.0061, 0.28], ["O", 0.2734, 0.997, 0.101], ["O", 0.372, 0.7944, 0.0154], ["O", 0.9002, 0.0597, 0.2794], ["O", 0.5966, 0.0209, 0.5447], ["O", 0.4695, 0.0115, 0.9732], ["O", 0.5732, 0.8036, 0.6257], ["Hf", 0.5385, 0.866, 0.9451], ["Ge", 0.6841, 0.0177, 0.4316], ["O", 0.7718, 0.5154, 0.2556], ["O", 0.4169, 0.0059, 0.6514], ["O", 0.4224, 0.8166, 0.7964], ["O", 0.4287, 0.8958, 0.2364], ["O", 0.554, 0.1787, 0.7203], ["O", 0.7183, 0.5196, 0.885], ["O", 0.8769, 0.85, 0.0235], ["Ge", 0.3466, 0.2595, 0.4937], ["Ge", 0.5616, 0.953, 0.2071], ["O", 0.0702, 0.3806, 0.0859], ["Ge", 0.3119, 0.8192, 0.4612], ["O", 0.7059, 0.3852, 0.0695], ["O", 0.0221, 0.8286, 0.6079], ["O", 0.5372, 0.6758, 0.9034], ["O", 0.7047, 0.7921, 0.9088], ["O", 0.5919, 0.9601, 0.8027], ["O", 0.8408, 0.6515, 0.4809], ["O", 0.2965, 0.3559, 0.8733], ["O", 0.0228, 0.6958, 0.3233], ["O", 0.2658, 0.1247, 0.8232], ["Ge", 0.5142, 0.6887, 0.5578], ["Ge", 0.2074, 0.0444, 0.4701], ["Ge", 0.5064, 0.1186, 0.6022], ["Ge", 0.8526, 0.1746, 0.3526], ["O", 0.9003, 0.5418, 0.0665], ["O", 0.9151, 0.1915, 0.4818], ["Ge", 0.3331, 0.8713, 0.1341], ["Ge", 0.5105, 0.1341, 0.0372], ["O", 0.1019, 0.5571, 0.9398], ["Ge", 0.5058, 0.9057, 0.7006], ["O", 0.1391, 0.4712, 0.722], ["Ge", 0.2167, 0.4378, 0.4021], ["O", 0.2586, 0.7816, 0.5916], ["O", 0.7512, 0.4263, 0.459], ["O", 0.1915, 0.0449, 0.6138], ["Ge", 0.1575, 0.0822, 0.0903], ["O", 0.1999, 0.3728, 0.2721], ["O", 0.2521, 0.7493, 0.1748], ["Ge", 0.0144, 0.8827, 0.0447], ["O", 0.4298, 0.7392, 0.4537], ["O", 0.1452, 0.6967, 0.76], ["O", 0.0386, 0.8893, 0.193], ["O", 0.402, 0.2262, 0.0218], ["O", 0.7751, 0.1478, 0.6743], ["O", 0.8138, 0.8678, 0.7366], ["O", 0.6115, 0.2105, 0.9593], ["Ge", 0.4345, 0.6689, 0.8], ["O", 0.1326, 0.378, 0.5043], ["O", 0.3238, 0.2476, 0.6364], ["O", 0.1144, 0.7843, 0.0053], ["Ge", 0.9521, 0.903, 0.7079], ["Ge", 0.2917, 0.2187, 0.9286], ["Ge", 0.3732, 0.4544, 0.9448], ["O", 0.247, 0.1794, 0.4237], ["O", 0.514, 0.4372, 0.9384], ["O", 0.0575, 0.02, 0.0093], ["Hf", 0.2229, 0.6746, 0.0223], ["O", 0.6352, 0.9297, 0.3273], ["O", 0.8079, 0.9836, 0.4962], ["O", 0.0984, 0.2429, 0.6974], ["O", 0.7108, 0.1503, 0.3715], ["Ge", 0.678, 0.6484, 0.9361]]}, "run_times": ["r²SCAN and HSE06 on the channel's crystal in our DFT code (4 atoms): 11 s on 16 vCPUs (Intel Xeon).", "melt, quench and vibrations of the glass with PET-MAD, 6 runs (114 atoms): 2,131 to 3,121 s each on 4 vCPUs (AMD EPYC).", "r²SCAN relaxation of the glass in our DFT code, 6 runs (114 atoms): 159 to 600 s each on 16 vCPUs (AMD EPYC, Intel Xeon).", "levels of the glass in our DFT code, once with HSE06 and twice with dielectric-dependent PBE0, 6 runs (114 atoms): 840 to 1,752 s each on 16 vCPUs (Intel Xeon).", "melt and quench of the insulator on the channel with PET-MAD, 10 runs (297 atoms): 1,336 to 2,138 s each on 16 vCPUs (AMD EPYC).", "r²SCAN relaxation of the stack in our DFT code, 10 runs (387 atoms): 383 to 816 s each on 16 vCPUs (AMD EPYC, Intel Xeon)."]}